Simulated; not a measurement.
{"material": "amorphous SiO₂/largely crystalline HfO₂ with an oxide layer of 75% Yb and 25% Sr", "family": "dipole layers between amorphous silica and largely crystalline hafnia", "design": {"dopant": "Yb", "codopant": "Sr", "share": 25}, "added_cations_1e14_per_cm2": {"Sr": 1.81, "Yb": 5.44}, "method": "Learned potentials made this structure. NEP89 quenched the two films, and PET-MAD relaxed them, and then, with every mass set to 25 u, melted the middle of the stack at 5000 K, held it at 3200 K for 4.5 ps, cooled it to 1400 K in 9 ps and then to 100 K, and relaxed it. r²SCAN in VASP at 420 eV (PAW, Γ point, dipole correction) then relaxed it for up to 12 steps, towards 0.12 eV/Å. Atoms tagged 0 stayed where the potentials put them, and those tagged 2 moved as one body. A threshold shift is the vacuum step of a blank, which is the same stack with a layer of HfO₂, less this stack's. The learned potential is poor for open 4f shells, so it melted Lu in place of Yb, and only the DFT relaxation tells the two apart. There Yb is trivalent, with its 4f electrons held in the core, so their levels are left out of the gap. Our DFT code has no PAW file of Eu, Gd or Yb with 4f in the core, so VASP calculated these cells. The undoped ones are our DFT code's.", "check_against_measurements": "This method missed its check: for six elements, differences between mean shifts were 0.32 V off, where 0.25 was allowed and predicting no change gives 0.44. That supports a large change's direction, and not its size. The other quantities are unchecked. Measured with Sr alone, in other stacks: the most negative of five caps of unknown dose (Kirsch et al., Applied Physics Letters, 2008), whose shifts were 0.25 to 0.6 V in size (Sivasubramani et al., VLSI Symposium 2007). No measured shift was compared for Yb.", "limits": "There is no silicon channel, gate metal or fixed charge, and the layer was put at the interface by hand. The potentials have no explicit long-range electrostatics. PET-MAD's energies favour large dipoles more than r²SCAN's do, so it probably exaggerates differences between layers. The slab's free faces can set its gap. The melt's height is fixed by an assumed volume for each oxide, which the added thickness mostly repeats.", "note": "This is one small glass. Its step scatters from glass to glass by 0.6 to 1.2 V, depending on the layer, so only the mean of many is a prediction. A state's shares are of its weight inside VASP's PAW spheres, and another division would give other shares.", "zero_of_the_shifts": "The blank only adds HfO₂ to HfO₂, which should shift nothing, yet its vacuum step lies 0.26 ± 0.05 V from that of the stack with no layer, for an unknown cause. So the zero of these shifts is unsure by about that much, and those from the blank were mostly more negative than the measured ones.", "threshold_shift_of_all_cells_V": {"mean": -0.468, "standard_error": 0.078, "cells": 127, "mean_from_the_stack_with_no_layer": -0.205}, "r2SCAN": {"vacuum_step_hafnia_less_silica_eV": -1.981, "slab_gap_eV": 3.661, "highest_filled_state_shares": {"O": 0.96, "Si": 0.02, "Hf": 0.0, "Sr": 0.01, "Yb": 0.01}, "lowest_empty_state_shares": {"O": 0.15, "Si": 0.0, "Hf": 0.85, "Sr": 0.0, "Yb": 0.0}, "threshold_shift_V": 0.566, "largest_force_left_eV_per_angstrom": 0.228, "dopants": {"Sr": {"effective_coordination_number": 4.69, "oxygen_bond_angstrom": 2.495, "share_of_its_oxygens_on_Si": 0.36, "share_of_its_oxygens_on_Hf": 0.45}, "Yb": {"effective_coordination_number": 4.88, "oxygen_bond_angstrom": 2.162, "share_of_its_oxygens_on_Si": 0.35, "share_of_its_oxygens_on_Hf": 0.61}}, "Si_O_Si_bridges": 43, "oxygens_on_one_Si": 10, "O_O_bonds": 0}, "structure_from_the_learned_potentials": {"cell_angstrom": [10.5, 10.5, 29.0], "elements": "O O O O O Si Si O Si Si Si O Si Si O O O Si O Si Si O O Si Si Si O O O O O Si O O O O O O O O Si O O O Si O O O O O O O O Si O O O Si Si O Si Si Si O Si O Si O O O O O Hf O O O Hf O Hf O O O O O O O Hf O O O Hf Hf O O O O Hf O O O O O O Hf Hf O Hf O Hf O O Hf O O Hf Hf O O Hf O Hf O Hf O Hf O Hf O O Hf O Hf O O Hf O O O O O O O Hf Hf Sr Yb Sr Yb O O Yb Yb O O O O O O O Yb O Yb O", "tags": "1010110000001111001011010011000100110011101000010101110010110100101101102112222212121122122122212121111111122221112221122112111222121212212112111111111111111111111", "positions_angstrom": [[9.508, 5.689, 12.662], [6.463, 9.793, 5.304], [7.12, 4.58, 12.227], [7.145, 3.904, 5.685], [9.343, 3.16, 12.839], [9.286, 0.78, 9.024], [5.062, 9.721, 6.142], [4.737, 3.018, 6.228], [2.286, 0.317, 6.222], [1.471, 7.931, 7.491], [6.609, 5.971, 8.577], [3.157, 4.156, 7.958], [3.433, 6.649, 11.163], [9.049, 7.229, 12.329], [1.13, 8.141, 9.129], [2.384, 6.839, 12.312], [5.326, 6.929, 8.203], [5.747, 4.28, 6.42], [3.075, 8.803, 16.051], [3.699, 2.698, 7.418], [0.152, 8.727, 10.3], [7.397, 7.161, 12.422], [3.79, 0.089, 5.586], [6.466, 6.004, 11.673], [8.681, 3.822, 6.253], [6.807, 9.943, 8.571], [9.758, 9.924, 9.709], [3.893, 8.03, 10.414], [4.597, 8.189, 6.032], [6.177, 4.528, 7.971], [0.676, 4.201, 8.597], [3.979, 1.887, 10.2], [8.748, 3.639, 7.873], [8.982, 10.395, 5.365], [9.577, 7.607, 10.855], [6.87, 6.053, 10.13], [1.889, 9.407, 6.933], [8.011, 6.479, 7.857], [9.814, 2.11, 9.767], [7.659, 0.773, 8.986], [2.231, 4.194, 9.279], [4.516, 2.015, 8.637], [2.528, 2.798, 10.118], [9.978, 0.842, 7.581], [9.97, 1.032, 5.965], [5.452, 10.163, 7.681], [8.366, 7.775, 5.542], [4.876, 6.037, 11.82], [2.732, 6.909, 7.238], [0.782, 9.304, 11.677], [0.962, 0.732, 5.358], [1.372, 9.995, 14.124], [3.876, 0.242, 10.4], [0.166, 9.611, 13.173], [9.45, 2.54, 5.606], [2.49, 1.681, 7.095], [5.032, 9.366, 12.39], [7.912, 9.303, 5.883], [4.731, 9.395, 10.791], [6.18, 9.328, 9.951], [9.066, 6.73, 6.597], [8.764, 4.354, 11.999], [4.341, 6.862, 6.893], [4.889, 5.607, 5.988], [1.882, 7.751, 16.19], [9.337, 5.275, 5.915], [9.744, 3.613, 9.153], [0.384, 8.546, 16.219], [0.046, 7.358, 6.927], [2.735, 5.476, 10.162], [9.166, 4.444, 10.428], [7.828, 9.237, 7.517], [9.61, 9.297, 22.156], [1.554, 2.296, 19.376], [4.599, 7.51, 18.098], [0.223, 0.548, 21.876], [6.941, 7.547, 23.247], [5.79, 2.297, 23.686], [4.351, 2.296, 22.166], [2.982, 9.289, 23.629], [1.379, 0.412, 17.615], [0.538, 5.798, 23.692], [1.509, 4.254, 17.804], [5.791, 5.801, 23.686], [6.849, 3.236, 15.057], [8.816, 2.25, 20.031], [6.942, 4.048, 23.252], [2.981, 5.792, 23.64], [3.918, 0.441, 17.747], [0.223, 4.046, 21.88], [9.607, 2.298, 22.159], [3.02, 7.528, 19.533], [2.945, 0.546, 21.681], [5.47, 4.045, 21.87], [2.982, 2.288, 23.645], [9.486, 2.465, 16.043], [9.609, 5.798, 22.155], [6.068, 9.528, 16.02], [0.538, 2.295, 23.696], [9.447, 5.769, 20.001], [6.454, 0.756, 18.468], [4.17, 9.332, 19.951], [2.004, 6.332, 15.427], [5.52, 10.143, 14.152], [0.25, 5.75, 18.318], [4.194, 5.739, 19.978], [0.211, 9.36, 18.255], [5.472, 7.544, 21.861], [4.353, 5.794, 22.166], [2.948, 7.534, 21.68], [8.229, 2.301, 23.624], [8.156, 7.516, 19.634], [4.802, 2.485, 11.431], [3.663, 3.977, 14.222], [1.69, 7.543, 23.265], [1.688, 4.043, 23.272], [8.198, 4.047, 21.667], [1.745, 7.319, 17.833], [5.651, 5.756, 18.156], [8.198, 0.552, 21.667], [6.939, 0.548, 23.25], [6.913, 5.908, 19.702], [2.804, 0.628, 19.442], [8.229, 9.298, 23.617], [2.843, 4.024, 19.504], [4.024, 2.336, 19.996], [8.072, 0.416, 19.485], [2.946, 4.035, 21.688], [0.539, 9.295, 23.693], [4.355, 9.294, 22.158], [9.434, 0.426, 18.042], [1.69, 0.544, 23.268], [9.474, 0.147, 13.298], [0.226, 7.548, 21.871], [8.153, 4.102, 19.596], [5.79, 9.297, 23.679], [8.23, 5.801, 23.619], [1.671, 9.279, 19.617], [8.2, 7.545, 21.664], [1.665, 5.806, 19.798], [9.477, 7.576, 18.084], [5.468, 0.548, 21.864], [0.435, 2.318, 17.477], [5.347, 9.502, 17.907], [5.41, 2.263, 16.988], [8.598, 1.772, 14.19], [1.498, 5.036, 13.232], [8.945, 7.46, 15.955], [9.854, 5.703, 16.203], [9.566, 4.006, 18.193], [5.268, 2.863, 13.456], [2.464, 0.345, 15.655], [1.828, 2.458, 16.047], [6.956, 8.922, 19.067], [4.155, 4.378, 17.7], [6.858, 3.885, 18.085], [4.284, 1.066, 14.681], [6.707, 1.001, 13.575], [7.121, 6.303, 16.804], [2.805, 4.417, 16.033], [9.386, 9.26, 20.037], [8.217, 4.229, 16.348], [9.721, 8.111, 13.546]]}, "structure_after_r2SCAN": {"cell_angstrom": [10.5, 10.5, 29.0], "elements": "O O O O O Si Si O Si Si Si O Si Si O O O Si O Si Si O O Si Si Si O O O O O Si O O O O O O O O Si O O O Si O O O O O O O O Si O O O Si Si O Si Si Si O Si O Si O O O O O Hf O O O Hf O Hf O O O O O O O Hf O O O Hf Hf O O O O Hf O O O O O O Hf Hf O Hf O Hf O O Hf O O Hf Hf O O Hf O Hf O Hf O Hf O Hf O O Hf O Hf O O Hf O O O O O O O Hf Hf Sr Yb Sr Yb O O Yb Yb O O O O O O O Yb O Yb O", "tags": "1010110000001111001011010011000100110011101000010101110010110100101101102112222212121122122122212121111111122221112221122112111222121212212112111111111111111111111", "positions_angstrom": [[9.496, 5.705, 12.613], [6.463, 9.793, 5.304], [7.119, 4.577, 12.199], [7.145, 3.904, 5.685], [9.389, 3.18, 12.777], [9.311, 0.776, 9.039], [5.062, 9.721, 6.142], [4.737, 3.018, 6.228], [2.286, 0.317, 6.222], [1.471, 7.931, 7.491], [6.609, 5.971, 8.577], [3.157, 4.156, 7.958], [3.403, 6.642, 11.153], [9.041, 7.236, 12.242], [1.152, 8.074, 9.099], [2.37, 6.798, 12.318], [5.326, 6.929, 8.203], [5.747, 4.28, 6.42], [3.273, 8.498, 15.652], [3.699, 2.698, 7.418], [0.184, 8.681, 10.235], [7.39, 7.172, 12.401], [3.79, 0.089, 5.586], [6.45, 6.007, 11.657], [8.681, 3.822, 6.253], [6.807, 9.943, 8.571], [9.854, 9.938, 9.7], [3.821, 7.969, 10.301], [4.597, 8.189, 6.032], [6.177, 4.528, 7.971], [0.676, 4.201, 8.597], [3.954, 1.807, 10.154], [8.748, 3.639, 7.873], [8.982, 10.395, 5.365], [9.538, 7.616, 10.767], [6.882, 6.051, 10.125], [1.889, 9.407, 6.933], [8.011, 6.479, 7.857], [9.827, 2.121, 9.768], [7.681, 0.742, 9.034], [2.223, 4.157, 9.271], [4.516, 2.015, 8.637], [2.525, 2.755, 10.116], [9.978, 0.842, 7.581], [9.97, 1.032, 5.965], [5.452, 10.163, 7.681], [8.366, 7.775, 5.542], [4.866, 6.061, 11.783], [2.732, 6.909, 7.238], [0.951, 9.127, 11.573], [0.962, 0.732, 5.358], [1.401, 9.941, 14.01], [3.802, 0.167, 10.323], [0.271, 9.53, 12.997], [9.45, 2.54, 5.606], [2.49, 1.681, 7.095], [4.96, 9.211, 12.277], [7.912, 9.303, 5.883], [4.668, 9.32, 10.687], [6.146, 9.288, 9.915], [9.066, 6.73, 6.597], [8.759, 4.368, 11.961], [4.341, 6.862, 6.893], [4.889, 5.607, 5.988], [2.101, 7.432, 15.841], [9.337, 5.275, 5.915], [9.743, 3.614, 9.14], [0.606, 8.215, 15.909], [0.046, 7.358, 6.927], [2.694, 5.404, 10.216], [9.161, 4.466, 10.394], [7.828, 9.237, 7.517], [9.842, 8.944, 21.78], [1.787, 1.987, 19.058], [4.824, 7.174, 17.779], [0.455, 0.195, 21.5], [7.174, 7.194, 22.871], [6.022, 1.944, 23.31], [4.583, 1.942, 21.79], [3.214, 8.936, 23.252], [1.575, 0.125, 17.36], [0.77, 5.445, 23.316], [1.712, 3.92, 17.491], [6.023, 5.448, 23.31], [7.019, 2.955, 14.819], [9.09, 1.897, 19.642], [7.175, 3.695, 22.876], [3.213, 5.439, 23.264], [4.126, 0.073, 17.439], [0.456, 3.693, 21.503], [9.84, 1.945, 21.782], [3.244, 7.192, 19.173], [3.177, 0.193, 21.305], [5.703, 3.692, 21.494], [3.214, 1.935, 23.269], [9.658, 2.173, 15.772], [9.841, 5.445, 21.779], [6.306, 9.18, 15.77], [0.771, 1.942, 23.32], [9.682, 5.436, 19.65], [6.675, 0.41, 18.186], [4.414, 8.987, 19.609], [2.2, 5.99, 15.129], [5.683, 9.87, 13.971], [0.48, 5.44, 17.976], [4.437, 5.394, 19.635], [0.447, 9.016, 17.916], [5.704, 7.191, 21.484], [4.586, 5.441, 21.789], [3.18, 7.18, 21.304], [8.462, 1.948, 23.248], [8.388, 7.158, 19.275], [4.886, 2.345, 11.318], [3.79, 3.72, 13.884], [1.923, 7.19, 22.889], [1.921, 3.69, 22.896], [8.43, 3.694, 21.291], [1.983, 6.999, 17.491], [5.862, 5.413, 17.881], [8.43, 0.199, 21.291], [7.171, 0.195, 22.873], [7.148, 5.566, 19.399], [3.006, 0.299, 19.105], [8.462, 8.945, 23.24], [3.06, 3.684, 19.153], [4.254, 1.994, 19.629], [8.32, 0.054, 19.126], [3.178, 3.682, 21.312], [0.772, 8.942, 23.317], [4.587, 8.941, 21.782], [9.608, 0.001, 17.64], [1.923, 0.19, 22.891], [9.62, 0.098, 12.87], [0.458, 7.195, 21.495], [8.394, 3.756, 19.25], [6.023, 8.944, 23.303], [8.462, 5.448, 23.243], [1.922, 8.929, 19.263], [8.433, 7.192, 21.288], [1.908, 5.482, 19.439], [9.722, 7.24, 17.761], [5.701, 0.194, 21.488], [0.627, 2.026, 17.166], [5.587, 9.164, 17.646], [5.626, 1.929, 16.756], [8.709, 1.575, 13.921], [1.608, 4.752, 12.883], [9.161, 7.179, 15.652], [10.071, 5.416, 15.883], [9.787, 3.713, 17.852], [5.413, 2.59, 13.299], [2.696, 0.084, 15.443], [2.009, 2.154, 15.754], [7.205, 8.587, 18.755], [4.369, 4.047, 17.391], [7.072, 3.572, 17.782], [4.523, 0.839, 14.55], [6.863, 0.693, 13.34], [7.357, 6.017, 16.586], [3.001, 4.104, 15.728], [9.637, 8.909, 19.683], [8.421, 3.977, 16.046], [9.751, 8.109, 13.441]]}, "run_times": ["melt and quench of 2 cells with the learned potential PET-MAD, 64 runs (163 atoms): 2,283 to 5,986 s each on 4 vCPUs (AMD EPYC, Intel Xeon).", "r²SCAN relaxation in VASP, 127 runs (163 atoms): 1,312 to 5,011 s each on 16 vCPUs (AMD EPYC, Intel Xeon).", "HSE06 single point in VASP, 4 runs (163 atoms): 970 to 1,998 s each on 16 vCPUs (AMD EPYC)."]}